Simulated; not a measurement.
{"formula": "K2NbBr4F2", "space_group": "C2/m", "property": "band gap", "method": {"name": "HSE06, without phonons or spin–orbit coupling", "program": "dft", "known_error": "In our one test on a magnet of a 4d or 5d metal HSE06's gap was about 2 eV wider than the measured one, and in 44 magnetic insulators of 3d metals it missed by 0.7 eV on average."}, "notes": ["Whether the gap is direct is judged in the zone of the magnetic cell, which is twice as large as the crystal's primitive cell and folds its bands.", "Excitations within a partly filled d shell can absorb light far below this gap.", "An atomic sphere holds only a third to three quarters of a 4d or 5d ion's spin.", "The remaining notes are on the crystal's structure and ground state.", "r²SCAN+rVV10 can choose the wrong magnetic order, or give one to a crystal that really has none."], "values": {"band_gap_eV": 2.64, "gap_type": "direct", "least_direct_gap_eV": 2.64, "sizes_of_the_largest_moments_within_atomic_spheres_μB": {"Nb": 0.42}}, "structure": {"cell": {"a": 8.776, "b": 10.422, "c": 6.737, "beta": 128.71}, "sites": [["K", "4g", 0, 0.2157, 0], ["Nb", "2c", 0, 0, 0.5], ["Br", "4h", 0, 0.2509, 0.5], ["Br", "4i", 0.2863, 0, 0.9885], ["F", "4i", 0.1717, 0, 0.4176]], "relaxed_in": "r²SCAN+rVV10", "starting_structure": "a calculated one, made by putting other elements into a structure from the Materials Project or the Crystallography Open Database and relaxing it with the learned potential PET-OMat"}, "ground_state": {"method": "r²SCAN+rVV10", "program": "dft", "energy_above_hull_meV_per_atom": 0, "band_gap_eV": 1.42, "magnetic_order": "antiferromagnetic"}, "run_times": {"this_property": ["HSE06 single point with band energies (18 atoms, 16 k-points, bands at 4 k-points, spin-polarised): 77 s on 16 vCPUs (Intel Xeon)."]}}